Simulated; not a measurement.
{"formula": "LaPdAuSn", "space_group": "P6_3mc", "property": "relaxed structure and formation energy", "method": {"name": "r²SCAN", "program": "dft", "known_error": "On alloys and other crystals with few anions or none in our tests, it missed measured formation enthalpies by 0.05 eV per atom and volumes by 1.5% on average. Its competing phases and elements may have used any of our builds. Put on one zero, their energies agreed within 0.13 meV per atom in nine of ten, but about one magnetic run in fifty ended in another state."}, "notes": ["A learned potential took the relaxation's first steps, and DFT finished it. No distortion of lower symmetry was looked for, except any that an order of spins or orbitals brings, so the crystal may be unstable against one.", "The values with spin–orbit coupling rest on a further run, with no atom moved. All the others leave it out.", "The hull is built from a list of measured and predicted phases of these elements, in the same method. Most of those were relaxed by a learned potential and then loosely by DFT, which in a few left the potential's cell as it was.", "In our tests the cohesive energies of 22 transition metals missed by 0.4 eV per atom on average, and a compound carries its elements' errors in proportion.", "The states at the Fermi level are averaged over about 0.1 eV.", "The formation energy is relative to double hcp La, fcc Pd (ferromagnetic in r²SCAN, unlike the real metal; the moments lower that metal by about 10 meV per Pd atom), fcc Au and grey Sn.", "Our list of phases has no other structure of this formula, so none was compared.", "r²SCAN puts grey tin, the reference for Sn, about 0.1 eV per atom too far below white tin, the metal (against the real difference in Mehl et al., arXiv:2010.07168). So a metal's formation energy can be about 0.1 eV too high for each Sn atom, as our fit to measured intermetallics also finds, with a wide scatter. That changes its energy above the hull only where elemental Sn is a competing phase."], "values": {"formation_energy_eV_per_atom": -0.804, "energy_above_hull_meV_per_atom": 65, "cohesive_energy_eV_per_atom": 4.48, "band_gap_eV": 0.0, "states_at_fermi_level_per_eV_per_atom": 0.8, "unenhanced_sommerfeld_coefficient_mJ_per_K2_per_mol_of_atoms": 1.89, "density_g_per_cm3": 10.11, "volume_Å3_per_atom": 23.03, "magnetic_order": "none", "formation_energy_with_spin_orbit_eV_per_atom": -0.809, "band_gap_with_spin_orbit_eV": 0.0, "states_at_fermi_level_with_spin_orbit_per_eV_per_atom": 0.8, "dimensions_of_bonding": 3, "is_polar": true, "nearest_neighbours_Å": {"Pd–Sn": 2.8, "Au–Sn": 2.89, "La–Au": 3.14}, "neighbours": {"La": "4 Au (3 at 3.14 and 1 at 3.23 Å), 4 Pd (3 at 3.14 and 1 at 3.23 Å) and 6 Sn (3 at 3.53 and 3 at 3.73 Å)", "Pd": "3 Sn at 2.80 Å, 4 Au (1 at 3.13 and 3 at 3.19 Å) and 4 La (3 at 3.14 and 1 at 3.23 Å)", "Au": "3 Sn at 2.89 Å, 4 Pd (1 at 3.13 and 3 at 3.19 Å) and 4 La (3 at 3.14 and 1 at 3.23 Å)", "Sn": "3 Pd at 2.80 Å, 3 Au at 2.89 Å and 6 La (3 at 3.53 and 3 at 3.73 Å)"}, "lowest_mixture_of_other_formulas": [{"formula": "LaPd2Sn2", "space_group": "P4/nmm", "share_of_atoms": 0.625, "formation_energy_eV_per_atom": -0.861, "structure_is_by_analogy": true}, {"formula": "LaAu2", "space_group": "Imma", "share_of_atoms": 0.375, "formation_energy_eV_per_atom": -0.883, "structure_is_from": "the Materials Project"}], "energy_above_that_mixture_meV_per_atom": 65}, "structure": {"cell": {"a": 4.709, "c": 9.591}, "sites": [["La", "2b", "1/3", "2/3", 0], ["Pd", "2b", "1/3", "2/3", 0.3363], ["Au", "2b", "1/3", "2/3", 0.663], ["Sn", "2a", 0, 0, 0.2659]], "relaxed_in": "r²SCAN", "before_relaxation": {"source": "a calculated one from the Open Quantum Materials Database", "space_group": "P6_3mc", "cell": {"a": 4.785, "c": 9.425}, "sites": [["La", "2b", "1/3", "2/3", 0], ["Pd", "2b", "1/3", "2/3", 0.3362], ["Au", "2b", "1/3", "2/3", 0.6594], ["Sn", "2a", 0, 0, 0.2676]]}}, "notes_on_the_results": {"notes": ["No lower state came from starting with parallel or opposed spins."]}, "run_times": {"relaxation_and_ground_state": ["The learned potential PET-MAD, first guess at the structure, which DFT may not use (8 atoms): 23 s on 4 vCPUs (Intel Xeon).", "r²SCAN single point, 7 runs (8 atoms): from 15 s (256 k-points, light settings) to 43 s (256 k-points, spin-polarised, light settings) on 4 vCPUs (Intel Xeon), summing to 3.6 min.", "r²SCAN single point, 3 runs (16 atoms, 128 k-points, spin-polarised, light settings): 20 to 24 s each on 16 vCPUs (Intel Xeon), summing to 67 s.", "r²SCAN relaxation (8 atoms, 256 k-points, 5 steps): 53 s on 4 vCPUs (Intel Xeon).", "r²SCAN relaxation (8 atoms, 726 k-points, 4 steps): 19 s on 16 vCPUs (Intel Xeon).", "r²SCAN single point with band energies (8 atoms, 324 k-points, bands at 114 k-points): 62 s on 4 vCPUs (Intel Xeon).", "r²SCAN single point with density of states (8 atoms, 108 k-points, 864-point k-mesh for the density of states): 23 s on 4 vCPUs (Intel Xeon).", "r²SCAN+SOC single point with density of states (8 atoms, 108 k-points, 864-point k-mesh for the density of states): 23 s on 16 vCPUs (Intel Xeon).", "Together these used 54 vCPU-minutes."]}}